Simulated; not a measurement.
{"formula": "MnIn2OsO8", "space_group": "Cmmm", "property": "refractive index and optical absorption", "method": {"name": "r²SCAN+U by independent particles, moved to HSE06's gap, without excitons, local fields, phonons or spin–orbit coupling", "program": "dft", "known_error": "Our tests don't cover a spectrum that fails its checks."}, "notes": ["The remaining notes are on the crystal's structure and ground state.", "The ground state's two gaps alone don't show whether spin–orbit coupling has inverted the bands.", "The magnetic orders were compared without spin–orbit coupling, which is strong on Os, and can change which is lowest.", "r²SCAN+U can choose the wrong magnetic order, or give one to a crystal that really has none."], "caution": "Some of these results are doubtful; see the notes after them.", "values": {"refractive_index_at_589_nm": null, "onset_of_direct_absorption_at_1_per_μm_eV": null}, "structure": {"cell": {"a": 6.518, "b": 6.851, "c": 6.419}, "sites": [["Mn", "2a", 0, 0, 0], ["In", "4l", 0, 0.5, 0.2438], ["Os", "2d", 0, 0, 0.5], ["O", "4g", 0.2866, 0, 0], ["O", "4h", 0.2863, 0, 0.5], ["O", "8n", 0, 0.1813, 0.2799]], "relaxed_in": "r²SCAN+U (U = 1.7 eV on Mn)", "starting_structure": "a calculated one from the Alexandria database"}, "ground_state": {"method": "r²SCAN+U", "program": "dft", "energy_above_hull_meV_per_atom": 77, "magnetic_order": "antiferromagnetic", "kind_of_order_is_decided_in_this_method": false}, "notes_on_the_results": {"notes": ["The unshifted direct gap is under 0.15 eV. The dipoles grow as one over that gap, and a shift doesn't shrink them, so the absorption near the edge can be far too high. So none of the figures in these notes is given as a value.", "Optical spectrum by independent particles, in the DFT code with r²SCAN+U, without excitons, local fields, phonons or spin–orbit coupling. Every transition is moved up by 1.03 eV, which makes the least direct gap 1.17 eV, as in HSE06. The band gap in HSE06 is 1.12 eV, and without phonons nothing is absorbed between the two.", "The transition across r²SCAN+U's least direct gap is forbidden or nearly so: its Kane energy 2|p|²/m is under 0.01 eV. No transition at that point up to 3.0 eV higher has a mean Kane energy of 1 eV.", "Averaged over polarisations, absorption reaches 1 per μm (10⁴ cm⁻¹) at 1.67 eV, which is 0.55 eV above the band gap of 1.12 eV, and 10 per μm at 2.38 eV. At 589 nm (2.10 eV) it is 6.9 per μm. Direct absorption that is under 1 per μm, but can still matter in a thick piece, begins at the least direct gap of 1.17 eV.", "The polarisations' onsets lie close together: their spread, from where one reaches 1 per μm to where all do, is 0.07 eV.", "Up to 8 eV, the mean ε₂, smoothed by 0.1 eV, has peaks of 9.0 at 3.1 eV and 9.7 at 3.7 eV.", "With the ions held, the mean permittivity is 7.13 in the static limit, for a long-wave index of 2.67 and a birefringence of 0.351. At 589 nm the mean refractive index is 2.97 (3.00 along a, 2.50 along b and 3.37 along c), with a birefringence of 0.926. That photon's energy lies above the direct gap, so the index there is the real part of a complex one, and can change fast with the wavelength. The mean index rises by 0.1305 from 656 to 486 nm, for an Abbe number of 15.2, which doesn't count, since the crystal absorbs at or near those wavelengths.", "Sunlight (AM1.5G) offers 43.7 mA/cm² above the band gap of 1.12 eV, of which a film 500 nm thick on a mirror, with no reflection at its front, absorbs 26.4. With only the radiative loss of a perfect absorber with that gap, the film's efficiency would be 19.9%.", "The shift exceeds the gap that it corrects, so the strength of the absorption near the edge is uncertain. In a magnet one shift for all transitions is crude, and those within an ion's own shell, which colour many such crystals, are missing. If p, d or f levels of Os form a band edge, spin–orbit coupling mixes them, which can brighten a weak or forbidden transition, though not one that parity forbids.", "The order of its spins splits polarisations that the given structure makes alike, so the spread of the onsets is unsure, and the birefringence may owe something to that order.", "HSE06 can hold up moments and open a false gap in a compound of a 4d or 5d metal that is really a metal, as many ruthenates and molybdates are.", "The remaining notes are on the crystal's structure and ground state.", "The magnetic order is undecided, since the lowest states are too close to rank with confidence.", "The crystal has moments on Os, which has no U, and in our tests on such compounds so narrow a gap in r²SCAN+U was typically a seventh of HSE06's."]}, "run_times": {"this_property": ["HSE06 single point with band energies (24 atoms, 30 k-points, bands at 9 k-points, spin-polarised): 53 s on 16 vCPUs (Intel Xeon).", "r²SCAN+U single point with independent-particle optics (24 atoms, 320 k-points, 160-point k-mesh for the optics, 191 bands, k·p interpolation between the k-points, spin-polarised): 2.3 min on 16 vCPUs (Intel Xeon).", "r²SCAN+U single point with independent-particle optics (24 atoms, 320 k-points, 1 k-point for the optics, 48 empty bands, spin-polarised): 75 s on 16 vCPUs (Intel Xeon).", "Together these used 71 vCPU-minutes."]}}